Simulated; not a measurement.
{"formula": "CeZnSbO", "space_group": "P4/nmm", "property": "lattice thermal conductivity", "of": {"temperature_K": 300}, "method": {"name": "the phonons' Boltzmann equation with three-phonon, four-phonon and isotope scattering but none by electrons or spins, and wave-like tunnelling between branches, on forces from r²SCAN", "program": "The DFT code, phono3py 4.13 and FourPhonon 1.3, with our own scripts for the force constants", "known_error": "In our test of r²SCAN near 300 K on 44 crystals that are bonded in three dimensions, it lay typically 13% above single crystals' measured values and 50% above polycrystals', and one in ten was off by a factor of 2. None of those was a metal or a magnet, or held hydrogen."}, "notes": ["The crystal is taken as perfectly ordered, and any mixing of its elements on one kind of site, as in a solid solution, would usually lower the conductivity, and greatly if their masses differ widely.", "The conductivity is a mean over directions, for the perfect lattice as it is at 0 K, whether or not that survives to this temperature.", "The force constants were fitted to the forces in 48 randomly displaced supercells, without the long-range forces of Born charges, which need a gap.", "In r²SCAN the crystal has no gap, or one of under 0.1 eV. Heat that electrons carry, which is most of a good metal's, is left out, and so is their scattering of phonons. In our test, InAs, InSb and black phosphorus, whose calculated gaps are under 0.1 eV, came within 13% of their measured conductivities. Cu, TiC and θ-TaN came within 15% of the lattice's part in published calculations that have that scattering, but W was 4 times as high. Al was about 2 to 3.5 times as high as published even without it. TiN, HfN, TaC and NbC, which were checked for their high values, were 4 to 9 times as high as published lattice parts.", "The strongest bonds set the cubic forces' share, which says little of a loosely held atom.", "The carriers' medians are weighted by the heat that each mode carries, and that of the free path needn't be the product of the other two. These medians follow whichever modes still carry the heat, so more scattering can raise them.", "The carriers' speed along a direction is only its part that way, and the figures that name no direction are of the mean.", "Branches are counted from the lowest at each wavevector.", "The phonons' mesh has 1,183 wavevectors, and a listed mode's share of the heat is that of all its equivalent wavevectors together. The modes nearest Γ also stand for the longer waves that the mesh misses, so their shares, and those of the lowest frequencies, depend on the mesh.", "Tunnelling between branches is in the conductivity, and is left out of the shares of the heat and of the medians.", "The heat capacity and the diffusivity too are the vibrations' alone.", "The supercells' electrons are smeared by 0.2 eV, which weakens any anomaly that comes from the Fermi surface.", "Wavevectors q are in the reciprocal axes of the conventional cell.", "The values leave out spin–orbit coupling.", "The remaining notes are on the crystal's structure and ground state.", "r²SCAN leaves the 4f electron of trivalent Ce at the Fermi level, which can make an insulator a metal. A partly filled 4f shell has several states in r²SCAN, and a calculation can end in one that is up to 0.1 eV per atom above the lowest.", "r²SCAN can give a metal moments that are too large, or that the real one lacks, and can choose the wrong order."], "caution": "Some of these results are doubtful; see the notes after them.", "values": {"conductivity_W_per_m_K": 2.4, "conductivity_by_axis_W_per_m_K": {"a": 3.1, "b": 3.1, "c": 1.0}, "isotopically_pure_conductivity_W_per_m_K": 2.4, "conductivity_in_100_nm_grains_W_per_m_K": 1.9, "conductivity_by_axis_within_one_100_nm_grain_W_per_m_K": {"a": 2.5, "b": 2.5, "c": 0.7}, "frequency_below_which_heat_is_carried_in_100_nm_grains_cm-1": {"50%": 57, "90%": 291}, "percent_of_heat_by_the_lowest_three_branches_in_100_nm_grains": 47, "lattice_thermal_diffusivity_mm2_per_s": 1.3, "isochoric_heat_capacity_MJ_per_m3_K": 1.85, "heat_carriers": {"median_free_path_nm": 11, "median_speed_km_per_s": 2.0, "median_lifetime_ps": 6.2, "percent_of_heat_capacity_that_carries_half_the_heat": 2.6}, "heat_carriers_along_the_best_direction": {"median_speed_km_per_s": 1.7, "median_lifetime_ps": 5.5, "percent_of_heat_capacity_that_carries_half_the_heat": 2.1}, "heat_carriers_along_the_worst_direction": {"median_speed_km_per_s": 1.4, "median_lifetime_ps": 17, "percent_of_heat_capacity_that_carries_half_the_heat": 0.18}, "frequency_below_which_heat_is_carried_cm-1": {"50%": 49, "90%": 278}, "percent_of_heat_by_frequency_cm-1": {"0 to 50": 51, "50 to 100": 29, "100 to 150": 3, "150 to 200": 2, "200 to 250": 2, "250 to 300": 6, "300 to 350": 4, "over 350": 3}, "percent_of_heat_by_branch": {"1": 13, "2": 20, "3": 24, "4": 6, "5": 7, "6": 4, "7 to 24": 27}, "modes_that_carry_the_most_heat": [{"branch": 3, "at": "q = (1/13, 0, 0)", "equivalent_wavevectors": 4, "frequency_cm-1": 27, "speed_km_per_s": 4.2, "lifetime_ps": 44, "percent_of_heat": 5.9}, {"branch": 3, "at": "q = (1/13, 0, 1/7)", "equivalent_wavevectors": 8, "frequency_cm-1": 29, "speed_km_per_s": 3.9, "lifetime_ps": 18, "percent_of_heat": 3.4}, {"branch": 3, "at": "q = (0, 0, 1/7)", "equivalent_wavevectors": 2, "frequency_cm-1": 17, "speed_km_per_s": 3.3, "lifetime_ps": 90, "percent_of_heat": 2.8}, {"branch": 2, "at": "q = (1/13, 0, 1/7)", "equivalent_wavevectors": 8, "frequency_cm-1": 16, "speed_km_per_s": 2.1, "lifetime_ps": 40, "percent_of_heat": 2.1}, {"branch": 2, "at": "q = (1/13, 1/13, 0)", "equivalent_wavevectors": 4, "frequency_cm-1": 24, "speed_km_per_s": 2.5, "lifetime_ps": 50, "percent_of_heat": 2.0}, {"branch": 2, "at": "q = (1/13, 1/13, 1/7)", "equivalent_wavevectors": 8, "frequency_cm-1": 25, "speed_km_per_s": 2.5, "lifetime_ps": 28, "percent_of_heat": 1.9}, {"branch": 2, "at": "q = (1/13, 0, 0)", "equivalent_wavevectors": 4, "frequency_cm-1": 14, "speed_km_per_s": 2.1, "lifetime_ps": 50, "percent_of_heat": 1.6}, {"branch": 1, "at": "q = (1/13, 0, 1/7)", "equivalent_wavevectors": 8, "frequency_cm-1": 16, "speed_km_per_s": 1.9, "lifetime_ps": 29, "percent_of_heat": 1.3}], "heat_capacity_weighted_anharmonic_linewidth_percent_of_frequency": 3.9, "cubic_forces_at_classical_thermal_displacements_percent_of_harmonic": 19, "four_phonon_percent_of_heat_carrying_phonons_scattering": 12, "tunnelling_percent_of_conductivity": 6}, "structure": {"origin_choice": 2, "cell": {"a": 4.191, "c": 9.551}, "sites": [["Ce", "2c", 0.25, 0.25, 0.3809], ["Zn", "2a", 0.75, 0.25, 0], ["Sb", "2c", 0.25, 0.25, 0.8199], ["O", "2b", 0.75, 0.25, 0.5]], "relaxed_in": "r²SCAN", "starting_structure": "a calculated one from the Materials Project"}, "ground_state": {"method": "r²SCAN", "program": "dft", "energy_above_hull_meV_per_atom": 0, "magnetic_order": "ferromagnetic", "kind_of_order_is_decided_in_this_method": false}, "notes_on_the_results": {"notes": ["The forces are those of the ferromagnetic state that was calculated, at 0 K. Its spins then have less symmetry than the crystal, so the fit averages the force constants over their domains, and misses the harmonic forces by 3.6%. Heat that the spins carry is left out, and so is their scattering of phonons. That scattering would lower the lattice's part, above all where the spins are disordered.", "The conductivity would be 15% higher without four-phonon scattering, and 3% lower in the relaxation-time approximation.", "Our own correction for the longest sound waves, which phono3py's mesh samples poorly, gives 9% of the conductivity.", "The grains' walls are taken to scatter every phonon. The conductivity in grains includes 0.14 W/(m K) of tunnelling, which was calculated again with the walls' scattering added to the modes' widths. The values by axis within one grain include tunnelling.", "Tunnelling isn't calculated again for the mean values without four-phonon scattering and with one isotope of each element, but is held at 0.14 W/(m K).", "By the fitted force constants, the lowest optical mode at Γ is 49 cm⁻¹, moving the atoms mostly perpendicular to c, with 53% of its kinetic energy on Ce, 25% on Zn and 21% on Sb; and the lowest mode of the waves that double the cell, at Z, is 15 cm⁻¹, moving the atoms mostly perpendicular to c, with 73% of its kinetic energy on Ce and 18% on Sb. Under 40 cm⁻¹ the fit can be off by tens of cm⁻¹, and can hide a weak instability. A mode can be low because its atoms are heavy, so these shares needn't show which atom is held most loosely.", "The fitted force constants give no imaginary phonon.", "Its stability wasn't tested further by a spectrum from frozen waves.", "The remaining notes are on the crystal's structure and ground state.", "The magnetic order is undecided, since the lowest states are too close to rank with confidence.", "A distortion to a lower symmetry strains the crystal by up to 0.4% and shifts atoms by up to 0.03 Å, which is averaged out in the structure that is given.", "The ground state's bands, in r²SCAN, touch or overlap only slightly, and that functional can close a real gap."]}, "run_times": {"this_property": ["Drawing of randomly displaced supercells: 2 s on 4 vCPUs (AMD EPYC).", "r²SCAN single point, 51 runs (spin-polarised): from 3.0 min (48 atoms, 18 k-points) to 27 min (80 atoms, 18 k-points) on 16 vCPUs (AMD EPYC), summing to 8.8 h.", "r²SCAN single point (80 atoms, 32 k-points, spin-polarised): 13 min on 32 vCPUs (AMD EPYC).", "phono3py and FourPhonon, phonon Boltzmann transport with three-phonon scattering and randomly sampled four-phonon processes, after a fit of force constants to given forces (8 atoms, 1,183 three-phonon q-points): 2.6 min on 16 vCPUs (AMD EPYC).", "Together these used 148 vCPU-hours."]}}